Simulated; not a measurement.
{"material": "amorphous Al₅₆K₂₆Y₁₈ oxide", "family": "silicate glasses and oxynitrides", "design": {"base": "Al", "second": "Y", "second_percent": 18, "third": "K", "third_percent": 26, "fourth": null, "fourth_percent": 0, "nitrogen": 0}, "nominal_atomic_percent": {"Al": 25.0, "K": 11.61, "O": 55.36, "Y": 8.04}, "method": "One cell of this glass, which learned potentials quenched from the melt and DFT then relaxed. One cell's values scatter about the glass's. Springs kept the hot anions from pairing. So fast a quench leaves more disorder than a real glass has, and the composition may really crystallise or unmix. VASP then calculated the cells in r²SCAN+rVV10 at one k-point, without spin. A cell counts as relaxed if no force is over 0.15 eV/Å. A learned potential proposes how the ions follow a strain or a field, and directions in which it slides are pinned. That can leave one cell's modulus a fifth too high. The moduli are Voigt's averages, an upper bound. Neighbours are counted within 1.32 times the cation's usual distance to its three nearest anions, and their means are over the cations. The mean bond length averages each kind of bond's median. The formation energy is from the elements' crystals and molecules, whose runs had their own cutoff and k-meshes, with no correction. The electrons' responses are plain r²SCAN's. The spectrum is of independent electrons on a finer mesh, with the empty bands raised by HSE06's shift. Tauc's line is fitted where α is 30,000 to 200,000 per cm, and no gap is given where it ends well below the cells' lowest transitions. The index is at 633 nm, from ε∞ in a finite field, with that spectrum's dispersion.", "check_against_measurements": {"summary": "Against measurements on dense films and bulk glasses of oxides and oxynitrides, this method's mean error, and its root-mean-square error in a change, were: density 1% low and 5% (45 cases); Young's modulus 18% low and 21% (29 cases); index 1% high and 3% (34 cases); dielectric constant κ 3% low and 37% (76 cases); Tauc gap 13% low and 23% (31 cases, and 1 with no value). Over amorphous materials of all sorts, they were 1% high and 2% for 50 bond lengths, and 1% high and 13% for 53 coordination numbers. No formation energy or thermal conductivity was compared.", "properties": {"density": {"bar": "met", "least_change_taken_as_resolved": "12%"}, "Young's modulus": {"bar": "missed, with an error in a change of 21% (23% among films), against a bar of 11% and 64% for predicting no change", "least_change_taken_as_resolved": "26%"}, "refractive index": {"bar": "missed, with an error in a change of 4.1% among films, against a bar of 3.5% and 19% for predicting no change", "least_change_taken_as_resolved": "7%"}, "dielectric constant κ": {"bar": "missed, with an error in a change of 37% (45% among films), against a bar of 15% and 90% for predicting no change", "least_change_taken_as_resolved": "45%"}, "Tauc gap": {"bar": "missed, with an error in a change of 23%, against a bar of 9% and 39% for predicting no change", "least_change_taken_as_resolved": "26%"}, "mean bond length": {"bar": "missed, with an error in a change of 2.7% among films, against a bar of 2% and 22% for predicting no change", "least_change_taken_as_resolved": "4%"}, "mean coordination number": {"bar": "missed, with an error in a change of 13% (15% among films), against a bar of 10% and 69% for predicting no change", "least_change_taken_as_resolved": "17%"}}}, "atoms_in_the_cell": {"Al": 25, "K": 11, "O": 55, "Y": 8}, "density_g_per_cm3": 3.174, "youngs_modulus_gpa": 75.006, "mean_coordination": 5.25, "mean_bond_length_angstrom": 2.245, "formation_energy_ev_per_atom": -3.137, "static_dielectric_constant": 9.97, "refractive_index": 1.667, "tauc_gap_ev": 5.301, "bulk_modulus_gpa": 62.3, "shear_modulus_gpa": 28.863, "electronic_dielectric_constant": 2.725, "hse06_gap_between_levels_at_gamma_ev": 4.437, "failures": [], "structure_from_the_learned_potential": {"cubic_cell_side_angstrom": 11.236, "positions_angstrom": {"Al": [[3.382, 9.749, 8.341], [1.783, 1.132, 7.483], [3.436, 6.848, 9.09], [8.758, 5.171, 8.796], [3.157, 1.41, 1.112], [2.149, 10.053, 5.707], [4.116, 8.107, 0.201], [5.735, 3.713, 4.6], [8.561, 4.108, 0.395], [8.672, 3.647, 5.952], [0.665, 3.413, 0.833], [9.175, 8.244, 8.632], [1.647, 4.999, 3.232], [10.065, 3.414, 3.289], [6.183, 7.734, 2.569], [1.983, 6.483, 0.694], [0.408, 7.846, 4.449], [3.512, 3.365, 5.571], [7.288, 4.943, 2.657], [9.402, 1.65, 1.114], [10.999, 5.792, 10.44], [6.205, 9.72, 0.371], [8.504, 10.846, 10.367], [1.007, 7.65, 7.535], [7.609, 1.286, 7.496]], "K": [[2.558, 3.484, 9.427], [11.054, 10.463, 2.504], [9.946, 7.079, 2.097], [7.523, 9.515, 4.702], [1.455, 1.636, 4.057], [0.794, 9.617, 10.511], [6.263, 1.281, 2.745], [8.967, 6.737, 5.42], [0.675, 4.54, 6.711], [3.685, 6.876, 5.46], [9.948, 10.525, 6.337]], "O": [[8.099, 6.783, 9.072], [1.771, 2.155, 0.471], [6.869, 11.179, 10.988], [4.65, 2.176, 0.742], [7.434, 3.639, 4.725], [5.146, 4.041, 9.963], [10.25, 2.994, 0.215], [10.481, 4.915, 8.919], [4.584, 9.756, 0.929], [5.324, 6.993, 1.197], [8.965, 2.325, 7.061], [7.402, 6.608, 3.155], [10.161, 8.693, 4.126], [9.908, 1.705, 2.782], [2.714, 5.239, 1.857], [6.994, 0.345, 6.192], [0.816, 6.498, 3.398], [4.869, 4.482, 5.991], [8.685, 9.14, 10.072], [7.014, 5.008, 0.822], [0.496, 7.19, 11.203], [1.7, 9.068, 4.324], [2.369, 4.221, 4.62], [2.225, 8.987, 7.174], [0.418, 7.106, 6.024], [3.455, 6.321, 10.771], [1.052, 4.8, 11.116], [7.845, 2.384, 0.744], [2.03, 6.39, 8.218], [8.912, 4.314, 2.313], [0.604, 1.95, 8.424], [8.469, 0.693, 8.964], [5.944, 8.427, 10.385], [6.145, 2.143, 8.079], [8.079, 3.812, 9.744], [4.97, 9.857, 7.625], [2.931, 0.181, 8.421], [2.767, 0.275, 2.297], [3.369, 8.585, 9.663], [3.658, 10.682, 5.12], [2.901, 2.359, 6.821], [8.206, 8.691, 7.248], [4.947, 6.561, 8.18], [7.228, 8.828, 1.531], [9.754, 0.22, 0.195], [9.371, 5.702, 11.18], [4.699, 2.287, 4.75], [10.885, 8.2, 8.49], [2.679, 8.059, 1.309], [10.085, 3.893, 4.961], [0.456, 3.784, 2.574], [5.207, 8.515, 3.727], [1.119, 0.147, 6.186], [5.646, 4.331, 2.968], [8.07, 4.858, 7.169]], "Y": [[4.698, 4.796, 0.855], [4.845, 0.614, 6.492], [6.295, 8.339, 8.247], [6.288, 2.166, 10.412], [3.447, 9.534, 2.919], [9.998, 2.417, 9.158], [7.498, 7.075, 0.029], [5.896, 4.479, 8.0]]}}, "structure_relaxed_by_dft": {"cubic_cell_side_angstrom": 11.214, "positions_angstrom": {"Al": [[3.375, 9.735, 8.339], [1.769, 1.133, 7.477], [3.437, 6.841, 9.083], [8.751, 5.155, 8.769], [3.138, 1.411, 1.113], [2.141, 10.026, 5.705], [4.114, 8.091, 0.213], [5.727, 3.707, 4.588], [8.557, 4.094, 0.39], [8.665, 3.626, 5.931], [0.666, 3.42, 0.822], [9.151, 8.219, 8.608], [1.627, 4.991, 3.231], [10.05, 3.399, 3.277], [6.178, 7.714, 2.574], [1.969, 6.48, 0.704], [0.403, 7.825, 4.447], [3.505, 3.361, 5.564], [7.276, 4.922, 2.644], [9.397, 1.636, 1.099], [10.979, 5.806, 10.414], [6.201, 9.697, 0.368], [8.484, 10.814, 10.328], [1.005, 7.628, 7.535], [7.59, 1.273, 7.471]], "K": [[2.546, 3.517, 9.391], [11.095, 10.435, 2.482], [9.903, 7.124, 2.076], [7.544, 9.494, 4.671], [1.442, 1.634, 4.073], [0.808, 9.624, 10.505], [6.269, 1.276, 2.746], [8.954, 6.712, 5.407], [0.68, 4.525, 6.703], [3.664, 6.874, 5.457], [9.902, 10.553, 6.31]], "O": [[8.067, 6.758, 9.041], [1.773, 2.168, 0.443], [6.857, 11.157, 10.951], [4.639, 2.168, 0.757], [7.427, 3.619, 4.705], [5.128, 4.044, 9.946], [10.233, 2.995, 0.21], [10.475, 4.923, 8.898], [4.59, 9.738, 0.952], [5.317, 6.974, 1.206], [8.95, 2.309, 7.043], [7.395, 6.584, 3.148], [10.147, 8.694, 4.126], [9.895, 1.692, 2.768], [2.705, 5.235, 1.868], [6.967, 0.355, 6.152], [0.774, 6.477, 3.386], [4.869, 4.47, 5.987], [8.636, 9.103, 10.045], [6.997, 4.977, 0.811], [0.486, 7.203, 11.192], [1.713, 9.024, 4.329], [2.361, 4.23, 4.623], [2.224, 8.962, 7.173], [0.421, 7.09, 6.023], [3.451, 6.32, 10.763], [1.052, 4.82, 11.106], [7.84, 2.367, 0.734], [2.026, 6.371, 8.22], [8.899, 4.298, 2.299], [0.598, 1.973, 8.408], [8.474, 0.646, 8.906], [5.905, 8.403, 10.368], [6.138, 2.13, 8.074], [8.066, 3.803, 9.72], [4.96, 9.852, 7.622], [2.911, 0.183, 8.416], [2.715, 0.268, 2.282], [3.355, 8.575, 9.659], [3.641, 10.67, 5.112], [2.892, 2.352, 6.81], [8.194, 8.672, 7.218], [4.939, 6.554, 8.164], [7.226, 8.804, 1.526], [9.745, 0.217, 0.161], [9.353, 5.694, 11.153], [4.685, 2.284, 4.738], [10.863, 8.177, 8.491], [2.676, 8.048, 1.325], [10.084, 3.867, 4.948], [0.46, 3.765, 2.563], [5.206, 8.491, 3.743], [1.108, 0.137, 6.187], [5.631, 4.321, 2.958], [8.072, 4.836, 7.143]], "Y": [[4.678, 4.78, 0.86], [4.828, 0.622, 6.481], [6.287, 8.331, 8.215], [6.261, 2.167, 10.404], [3.449, 9.524, 2.927], [9.96, 2.393, 9.137], [7.475, 7.044, 0.024], [5.899, 4.477, 7.997]]}}, "run_times": ["melt and quench on the learned potential PET-MAD-S 1.6 (with VASP's single points, to correct its pressure), 6 runs (98 to 103 atoms): 5,732 to 8,057 s each on 4 vCPUs (AMD EPYC).", "r²SCAN+rVV10 relaxation in VASP, 6 runs (98 to 103 atoms): 249 to 2,153 s each on 16 vCPUs (AMD EPYC, Intel Xeon).", "r²SCAN response to a field in VASP, 4 runs (98 to 103 atoms): 1,553 to 2,829 s each on 16 vCPUs (AMD EPYC).", "r²SCAN+rVV10 force constants in VASP, 4 runs (98 to 103 atoms): 461 to 992 s each on 16 vCPUs (AMD EPYC, Intel Xeon).", "r²SCAN+rVV10 elastic constants in VASP, 6 runs (98 to 103 atoms): 548 to 1,724 s each on 16 vCPUs (AMD EPYC, Intel Xeon).", "HSE06 levels in VASP, 4 runs (98 to 103 atoms): 201 to 300 s each on 16 vCPUs (AMD EPYC).", "r²SCAN optical spectrum in VASP, 4 runs (98 to 103 atoms): 582 to 1,335 s each on 16 vCPUs (AMD EPYC)."]}